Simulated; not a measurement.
{"formula": "ZrCuGaGe", "space_group": "P4/nmm", "property": "plasma frequency and Fermi velocity", "method": {"name": "r²SCAN", "program": "The DFT code and BoltzTraP2 26.3.1", "known_error": "In our tests on 28 metals, its plasma frequencies missed the measured ones by 13% in the median and were mostly too high, most of all in the magnets Fe and FeSn, at 1.7 and 2.6 times the measured."}, "notes": ["BoltzTraP2 interpolated the bands from 936 irreducible k-points. The sums over the Fermi surface are at 300 K, without spin–orbit coupling. The plasma frequency is Drude's, unscreened. All electrons are taken to have one mean free path λ, which isn't calculated. Correlations that make electrons heavier are left out."], "values": {"plasma_frequency_eV": 5.24, "rms_fermi_velocity_1e5_m_per_s": 6.06, "resistivity_times_mean_free_path_1e-16_ohm_m2": 11.3, "lowest_plasma_frequency_eV": 4.82, "highest_plasma_frequency_eV": 5.45, "resistivity_times_mean_free_path_along_best_axis_1e-16_ohm_m2": 10.7, "resistivity_times_mean_free_path_along_worst_axis_1e-16_ohm_m2": 12.9}, "structure": {"origin_choice": 2, "cell": {"a": 3.827, "c": 9.028}, "sites": [["Zr", "2c", 0.25, 0.25, 0.2469], ["Cu", "2a", 0.75, 0.25, 0], ["Ga", "2b", 0.75, 0.25, 0.5], ["Ge", "2c", 0.25, 0.25, 0.8161]], "relaxed_in": "r²SCAN", "starting_structure": "a calculated one from the Alexandria database"}, "ground_state": {"method": "r²SCAN", "program": "dft", "energy_above_hull_meV_per_atom": 70, "magnetic_order": "none"}, "notes_on_the_results": {"notes": ["The plasma frequency is 5.45 eV in the ab plane and 4.82 along c, with a root mean square of 5.24. On their own k-mesh, these sums have 0.47 states per eV and atom at the Fermi level.", "The resistivity times λ is 10.7 × 10⁻¹⁶ Ω m² in the ab plane and 12.9 along c, with a harmonic mean of 11.3."]}, "run_times": {"this_property": ["r²SCAN single point with band energies, 2 runs (8 atoms, 300 k-points): 16 s (bands at 72 k-points) and 16 s (bands at 147 k-points) on 4 vCPUs (AMD EPYC).", "r²SCAN single point with band energies, 5 runs (8 atoms, 300 k-points): from 10 s (bands at 360 k-points) to 17 s (bands at 936 k-points) on 16 vCPUs (AMD EPYC), summing to 62 s.", "BoltzTraP2, band interpolation and Boltzmann transport, 4 runs (8 atoms, 5 bands): from 6 s (72 irreducible k-points) to 18 s (936 irreducible k-points) on 4 vCPUs (AMD EPYC), summing to 43 s.", "Together these used 22 vCPU-minutes."]}}